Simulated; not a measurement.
{"formula": "Fr3RbTe2O8", "space_group": "P-3m1", "property": "spin–orbit splittings at the band edges", "method": {"name": "r²SCAN with spin–orbit coupling", "program": "dft", "known_error": "In our tests on 11 semiconductors with no atom heavier than tellurium, r²SCAN's split-off energies were typically 5% under the measured ones (in Carrier and Wei, arXiv:cond-mat/0403409), while its gaps are usually too narrow, and its spin splittings have had only one test against measurement (Sakano et al., arXiv:1205.3005)."}, "notes": ["The bands, and so the gap, were made self-consistent with spin–orbit coupling, with no atom moved.", "The crystal has an inversion, which with time reversal keeps every level twofold, so no band's spins are split.", "The remaining notes are on the crystal's structure and ground state.", "Nearly all the compounds of Fr from which the hull is built are copies of like elements' compounds, so a missing competing phase is likelier than usual.", "The gap in r²SCAN is typically 20 to 30% too narrow, by our tests."], "values": {"r²SCAN_gap_without_the_coupling_eV": 3.57, "r²SCAN_gap_with_the_coupling_eV": 3.55, "valence_top_at": "Γ", "conduction_bottom_at": "Γ", "valence_spin_splitting_meV": 0, "valence_spin_splitting_coefficient_α_eV_Å": 0, "conduction_spin_splitting_meV": 0, "conduction_spin_splitting_coefficient_α_eV_Å": 0}, "structure": {"cell": {"a": 6.724, "c": 8.618}, "sites": [["Fr", "1a", 0, 0, 0], ["Fr", "2d", "1/3", "2/3", 0.3338], ["Rb", "1b", 0, 0, 0.5], ["Te", "2d", "1/3", "2/3", 0.7861], ["O", "2d", "1/3", "2/3", -0.0036], ["O", "6i", 0.1873, 0.8127, 0.7084]], "relaxed_in": "r²SCAN", "starting_structure": "a guess, made by putting other elements into another crystal's structure, with its cell estimated from like compounds, by learned potentials and a fit to DFT's volumes"}, "ground_state": {"method": "r²SCAN", "program": "dft", "energy_above_hull_meV_per_atom": 0, "magnetic_order": "none"}, "notes_on_the_results": {"notes": ["Without the coupling, neither edge is a threefold level that lies clear of the other bands, so no split-off energy is given."]}, "run_times": {"this_property": ["r²SCAN+SOC single point with band energies (14 atoms, 36 k-points, with a search for the band edges over many further k-points): 3.4 min on 16 vCPUs (Intel Xeon)."]}}